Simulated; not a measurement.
{"formula": "SiN2", "space_group": "Pa-3", "property": "orbital make-up of the electronic states", "method": {"name": "r²SCAN, with Löwdin's projections of the states", "program": "our DFT code", "known_error": "In our tests on 61 crystals, our DFT code and VASP agreed within 0.05 eV on a centre and 1 point on a share nine times in ten, but another choice of orbitals often changes a share by 10 to 60% of itself, and typically moves a centre by 0.1 eV, or by 0.3 for an early metal's d and 0.7 for a metal's p."}, "notes": ["Our DFT code projects the states on free atoms' orbitals, made orthogonal by Löwdin's method, and our own script averages over energy, so counts and shares are approximate.", "A shell's centre is the mean energy of the middle 80% of its filled states, over all its element's atoms, and its marks are the means around their 10% and 90% points. Its count includes its share of the bonds, so a formally empty shell has one too.", "What a shell has below the lowest energy that is counted, as in the 2s bands of N, O and F, is left out, so its count can be short.", "Energies are from the valence-band top, and states are counted down to −12 eV. A shell may have gaps between its marks, so its centre is a mean and needn't be a level. Weight in a distant band can pull a mark far out, and the centre too.", "The shares of the highest filled and the lowest empty state are means over any states that are degenerate with them. Those within 0.3 eV can differ, since a flatter band nearby can outweigh that state.", "The remaining notes are on the crystal's structure and ground state.", "The gap in r²SCAN is typically 20 to 30% too narrow, by our tests."], "caution": "Some of these results are doubtful; see the notes after them.", "values": {"filled_shells": {"Si 3p": {"electrons_per_atom": 1.2, "centre_eV": -5.22, "lower_mark_eV": -9.2, "upper_mark_eV": -1.8}, "N 2p": {"electrons_per_atom": 3.9, "centre_eV": -4.62, "lower_mark_eV": -9.0, "upper_mark_eV": -1.3}}, "shares_within_0.3_eV_of_the_valence_band_top_percent": {"N 2p": 94, "Si 3p": 2, "the rest": 5}, "shares_within_0.3_eV_of_the_conduction_band_bottom_percent": {"N 2p": 35, "Si 3p": 17, "the rest": 48}, "shares_of_the_highest_filled_state_percent": {"N 2p": 96, "the rest": 4}, "shares_of_the_lowest_empty_state_percent": {"N 2p": 30, "Si 3p": 20, "the rest": 50}}, "structure": {"cell": {"a": 4.44}, "sites": [["Si", "4a", 0, 0, 0], ["N", "8c", 0.4043, 0.4043, 0.4043]], "relaxed_in": "r²SCAN", "starting_structure": "a calculated one from the Open Quantum Materials Database"}, "ground_state": {"method": "r²SCAN", "program": "our DFT code", "energy_above_hull_meV_per_atom": 375, "magnetic_order": "none"}, "notes_on_the_results": {"notes": ["The rest of the states lies in shells that aren't named, such as most elements' outer s, or in no orbital, as between the atoms. At the conduction-band bottom it is so large that the named shells are a poor description."]}, "run_times": {"this_property": ["Our DFT code, r²SCAN single point with density of states (12 atoms, 6×6×6 k-mesh, 13×13×13 k-mesh for the density of states): 4 s on 16 vCPUs (Intel Xeon)."]}}